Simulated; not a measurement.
{"formula": "WCrFeAl", "space_group": "F-43m", "property": "optical response and colour of a metal", "method": {"name": "r²SCAN", "program": "dft", "known_error": "In our tests on 21 metals, its reflectance near 633 nm missed the measured one by 4 percentage points in the median, but by 19 to 28 in copper, TiN and AuAl₂, and in an earlier test by 38 in VN."}, "notes": ["The spectrum is that of independent particles, without local fields or spin–orbit coupling. The free electrons' damping isn't calculated, but taken as 0.1 eV. The transitions between bands are smeared by 0.1 eV, and their lifetimes, which would smooth peaks and dips, are left out.", "A reflectance is a flat surface's at normal incidence, and the colour is that of its mirror reflection in daylight. They and ε are means over polarisations. The film is free-standing and has that mean ε, and the sunlight is AM1.5G. The sphere is far smaller than the wavelength, and a value for a range is a mean over photon energy.", "These are the figures of the magnetic order that is given, and can change much with that order. The plasma energy and colour can be far off if the moments are false. Its magnetic order, with its orbitals, has less symmetry than the structure, and so adds to any difference between polarisations. Domains, or warmth, would average that part out.", "The lowest plasmon is taken as the first energy at which ε₁ rises through zero with an ε₂ under 2, or under 5 if that zero is sharp. The strongest peak of energy loss can lie far higher. Over 8 eV ε₁ often grazes zero, so the plasmon can be many eV wide, and another zero could have counted. Its energy hasn't been tested against measurement.", "The remaining notes are on the crystal's structure and ground state.", "r²SCAN puts the magnetic metals Cr, Fe and Co too low in energy beside many of their compounds, so one that has been made can seem unstable, most of all where that element is among its competing phases.", "r²SCAN can give a metal moments that are too large, or that the real one lacks, and can choose the wrong order."], "caution": "The crystal's structure or ground state is in some doubt; see the notes after the results.", "values": {"unscreened_plasma_energy_of_free_electrons_eV": 2.46, "polarisation_of_plasmon_and_onset": "in the direction in which the crystal conducts best", "lowest_plasmon_eV": 22.33, "interband_onset_eV": null, "reflectance_percent": {"450 nm": 57, "550 nm": 56, "633 nm": 56, "650 nm": 56}, "permittivity_at_633_nm": {"ε1": 15, "ε2": 30}, "interband_ε2": {"0.5 eV": 54, "0.75 eV": 38, "1 eV": 30, "1.25 eV": 23, "1.5 eV": 26, "2 eV": 30, "3 eV": 30, "5 eV": 9.6}, "colour_CIELAB": {"L*": 80, "a*": 0, "b*": -1, "C*": 1}, "sunlight_absorbed_by_an_opaque_piece_percent": 44, "daylight_through_a_10_nm_film_percent": 14, "width_of_hyperbolic_range_eV": null, "absorption_of_a_small_sphere_in_water_um2_per_um3": {"400 to 700 nm": 7.5, "700 to 1350 nm": 3.3}, "mean_interband_ε2_from_800_to_2500_nm": 32}, "structure": {"cell": {"a": 5.928}, "sites": [["W", "4a", 0, 0, 0], ["Cr", "4c", 0.25, 0.25, 0.25], ["Fe", "4d", 0.75, 0.75, 0.75], ["Al", "4b", 0.5, 0.5, 0.5]], "relaxed_in": "r²SCAN", "starting_structure": "a calculated one from the Open Quantum Materials Database"}, "ground_state": {"method": "r²SCAN", "program": "dft", "energy_above_hull_meV_per_atom": 195, "magnetic_order": "ferrimagnetic"}, "notes_on_the_results": {"notes": ["The free electrons' plasma energy is 2.46 eV (2.6 along b, 2.6 along a and 2.2 along c). The plasmon is given for light polarised in the direction in which the crystal conducts best. That polarisation's ε₁ first rises through zero at 0.51 eV, but with an ε₂ of 58 that is too damped to count as a plasmon. The lowest zero that is sharp, or has little loss, is the plasmon at 22.33 eV.", "Up to 8 eV, the mean ε₂ of the transitions between bands has a local peak of 30 at 2.0 eV. For light polarised in the direction in which the crystal conducts best, the ε₂ of the transitions between bands is already over 1 at 0.3 eV, the lowest energy that is looked at, so no onset is given. A clear window, in which it stays under 1 just above the plasmon, is looked for only where the plasmon lies under 5 eV.", "The absorption of a small sphere of it in water has no strong, clear peak between 0.5 and 5 eV, but rises to 55 μm² per μm³ by 5 eV. The sphere's plasmon needs ε₁ near −3.5 and a small ε₂.", "From 0.3 eV, the lowest energy that is looked at, to 0.51 eV, ε₁ is negative for one polarisation and positive for another, and that is the widest of several such stretches. But to count as hyperbolic it has to be larger in size than ε₂ in both, and no such range is 0.05 eV wide. Within that stretch it comes nearest at 0.40 eV, where ε is −8.6 + 84i along b and 21 + 66i along c.", "The order of its spins splits polarisations that the structure makes alike, so its contrast between polarisations and any hyperbolic range may owe something to that order, and aren't given as values.", "The remaining notes are on the crystal's structure and ground state.", "In its magnetic order, a distortion strains the crystal by up to 0.8% and shifts atoms by up to 0.06 Å, which is averaged out in the structure that is given."]}, "run_times": {"this_property": ["r²SCAN single point with independent-particle optics (8 atoms, 2,048 k-points, 115 bands, k·p interpolation between the k-points, spin-polarised): 3.6 min on 16 vCPUs (Intel Xeon)."]}}